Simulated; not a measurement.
{"formula": "ScU3O10", "space_group": "P-1", "property": "refractive index and optical absorption", "method": {"name": "r²SCAN+U by independent particles, moved to HSE06's gap, without excitons, local fields, phonons or spin–orbit coupling", "program": "dft", "known_error": "We have no test on magnets, and in our tests on 54 other crystals with direct gaps over 1.2 eV, it missed the refractive index measured below the gap by 3% on average."}, "notes": ["Spin–orbit coupling, which is left out, splits a partly filled f shell, and may change the gap and this spectrum markedly.", "The onsets share the error of HSE06's gap. We have no test on such magnets, and in our tests on four magnetic dioxides of actinides HSE06 missed the measured gap by 0.3 eV on average.", "The remaining notes are on the crystal's structure and ground state.", "The ground state's moments on uranium are the spins alone, without the orbital moments that spin–orbit coupling brings. The real moments on uranium, and their order, may be quite different, or they may vanish.", "In our tests on UO₂, CeO₂ and CeF₃, the gap in r²SCAN+U was about 1 to 3 eV too narrow (against the measured gaps in Chen and Kaltsoyannis, J. Phys. Chem. C 126, 11426, 2022; Lukens et al., Chemical Science, 2023; and Itoh et al., Journal of Luminescence, 2009).", "With spin–orbit coupling a gap in r²SCAN+U is usually too narrow, so it needn't be nearer the real one than the gap without.", "r²SCAN+U can choose the wrong magnetic order, or give one to a crystal that really has none."], "caution": "Some of these results are doubtful; see the notes after them.", "structure": {"cell": {"a": 5.56, "b": 5.631, "c": 7.682, "alpha": 70.46, "beta": 70.75, "gamma": 72.84}, "sites": [["Sc", "1a", 0, 0, 0], ["U", "1b", 0, 0, 0.5], ["U", "2i", 0.4688, 0.5471, 0.2339], ["O", "2i", 0.1064, 0.8988, 0.2484], ["O", "2i", 0.2325, 0.327, 0.3494], ["O", "2i", 0.2942, 0.2373, 0.868], ["O", "2i", 0.3056, 0.6867, 0.9599], ["O", "2i", 0.3228, 0.7057, 0.5372]], "relaxed_in": "r²SCAN+U (U = 1 eV on uranium)", "starting_structure": "a guess, made by putting other elements into another crystal's structure, and relaxing or resizing it with learned potentials"}, "values": {"refractive_index_at_long_wavelengths": 2.1, "electronic_permittivity": 4.39, "refractive_index_at_589_nm": 2.17, "refractive_index_at_589_nm_by_polarisation": {"at 42° from b": 2.14, "at 47° from a": 2.15, "at 32° from c": 2.21}, "birefringence_at_long_wavelengths": 0.053, "birefringence_at_589_nm": 0.076, "abbe_number": null, "onset_of_direct_absorption_at_1_per_μm_eV": 2.72, "onset_above_band_gap_eV": 0.01, "onset_of_direct_absorption_at_10_per_μm_eV": 4.25, "direct_absorption_at_589_nm_per_μm": 0, "efficiency_of_an_ideal_solar_cell_0.5_μm_thick_by_direct_absorption_percent": 2.4}, "ground_state": {"method": "r²SCAN+U", "program": "dft", "energy_above_hull_meV_per_atom": 0, "magnetic_order": "antiferromagnetic", "kind_of_order_is_decided_in_this_method": false}, "notes_on_the_results": {"notes": ["Every transition is moved up by 1.38 eV, which makes the least direct gap 2.71 eV, as in HSE06. That is also its band gap.", "The transition across r²SCAN+U's least direct gap is forbidden or nearly so: its Kane energy 2|p|²/m is under 0.01 eV. The first transition at that point whose mean Kane energy is 1 eV or more lies 2.19 eV higher.", "Some polarisation reaches 1 per μm at 2.71 eV, but from 3.13 to 3.98 eV none does, and only at 4.08 eV do they all.", "Up to 10 eV, the mean ε₂, smoothed, has peaks of 4.0 at 4.7 eV, 4.7 at 7.8 eV and 4.0 at 9.6 eV.", "The mean index rises by 0.0621 from 656 to 486 nm, for an Abbe number of 18.8, which doesn't count, since the crystal absorbs at or near those wavelengths.", "Sunlight (AM1.5G) offers 4.0 mA/cm² above the band gap of 2.70 eV, of which a film 500 nm thick on a mirror, with no reflection at its front, absorbs 1.1. With only the radiative loss of a perfect absorber with that gap, a film's efficiency would be 2.4%. That is as uncertain as the absorption near the edge.", "The shift exceeds the gap that it corrects, so the strength of the absorption near the edge is uncertain. Where that absorption is strong, the index is uncertain too, even at long wavelengths. In a magnet one shift for all transitions is crude, and those within an ion's own shell, which colour many such crystals, are missing. With uranium, spin–orbit coupling could lower the edge by as much as 1.2 eV. If p, d or f levels of uranium form a band edge, spin–orbit coupling mixes them, which can brighten a weak or forbidden transition, though not one that parity forbids, and can shrink the spread between polarisations. r²SCAN+U misplaces the f levels of uranium, so the transitions from or to them are unreliable.", "A weaker band lies below the main absorption, and the onset at 1 per μm may be either's.", "The remaining notes are on the crystal's structure and ground state.", "The magnetic order is undecided, since the lowest states are too close to rank with confidence."]}, "run_times": {"this_property": ["HSE06 single point with band energies, 2 runs (28 atoms, 20 k-points, bands at 2 k-points, spin-polarised): 16 to 17 min each on 16 vCPUs (AMD EPYC).", "PBEsol+U single point, 2 runs (28 atoms, 8 k-points, spin-polarised): 51 to 79 s each on 4 vCPUs (Intel Xeon).", "PBEsol+U search for the lowest filling of the orbitals (28 atoms, 8 k-points, spin-polarised, light settings): 3.4 min on 4 vCPUs (AMD EPYC).", "r²SCAN+U single point with independent-particle optics, 2 runs (28 atoms, 96 k-points, spin-polarised): 4.1 min (1 k-point for the optics, 119 empty bands) and 90 min (170 empty bands) on 16 vCPUs.", "Together these used 34 vCPU-hours."]}}